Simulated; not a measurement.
{"series": "A metal's adatom takes a ligand from the terrace and desorbs (the metal and its face: Ti on Ti(0001); the element that it takes: F; its other ligands, which are O atoms: 0; the atoms of that element on the cell's terrace: 4)", "what_changes": "the atoms of that element that it already has", "about": "These values are gathered from the members' own records, and the series may have further members that aren't given here. A pair of members is compared in the methods that have both. The methods disagree on it if two put it in opposite orders, each by more than any stated margin, and it's otherwise too close to tell if one is within that margin. Signs are counted likewise. A percentage is null where the mean size is within the margin. Agreement between methods doesn't show that they're right.", "quantities": [{"quantity": "the barrier to the ligand's uptake, from the lowest earlier minimum, in eV", "methods_and_checks": ["Plane-wave PAW DFT on slabs in the DFT code, with no zero-point terms. A learned potential proposed the structures, r²SCAN+rVV10 converged them, and any other method is a single point on those. This sort of step hasn't been checked against measurements. In a related check of 14 measured bonds of H, O, Cl and I atoms to metals, r²SCAN+rVV10 overbound by a mean 12% (28% in the four with a halogen), where RPBE erred by 5%. The methods' agreement is therefore also counted without them. Each member's path starts from just one arrangement. So a difference of several tenths of an eV, or as much as a barrier itself, may only reflect the side from which the ligand comes, or a missed path."], "members": [{"member": "1", "note": "Its own record lists a doubt. It counts from a form of the surface 0.11 eV below the prepared one.", "r²SCAN+rVV10": 0.55, "rev-vdW-DF2": 0.51, "RPBE": 0.46}, {"member": "2", "note": "Its own record lists a doubt. It counts from a form of the surface 0.14 eV below the prepared one. The barrier's saddle is that of the approach across the terrace, with the new bond's atoms still 4.2 Å apart. The barrier counts from before a move of 4.4 Å to the path's start, whose own saddle wasn't located. ", "r²SCAN+rVV10": 0.78, "rev-vdW-DF2": 0.74}, {"member": "3", "note": "Its own record lists a doubt. The barrier counts from before a move of 2.0 Å to the path's start, whose own saddle wasn't located. ", "r²SCAN+rVV10": 0.65, "rev-vdW-DF2": 0.63, "RPBE": 0.79}]}, {"quantity": "the reaction energy of the ligand's uptake, to the lowest adsorbed product found, in eV", "methods_and_checks": ["Plane-wave PAW DFT on slabs in the DFT code, with no zero-point terms. A learned potential proposed the structures, r²SCAN+rVV10 converged them, and any other method is a single point on those. This sort of step hasn't been checked against measurements. In a related check of 14 measured bonds of H, O, Cl and I atoms to metals, r²SCAN+rVV10 overbound by a mean 12% (28% in the four with a halogen), where RPBE erred by 5%. The methods' agreement is therefore also counted without them."], "members": [{"member": "1", "note": "Its own record lists a doubt. It counts from a form of the surface 0.11 eV below the prepared one.", "r²SCAN+rVV10": 0.11, "rev-vdW-DF2": 0.12, "RPBE": -0.02}, {"member": "2", "note": "Its own record lists a doubt. It counts from a form of the surface 0.14 eV below the prepared one.", "r²SCAN+rVV10": 0.66, "rev-vdW-DF2": 0.52, "RPBE": 0.46}, {"member": "3", "note": "Its own record lists a doubt.", "r²SCAN+rVV10": 0.35, "rev-vdW-DF2": 0.4, "RPBE": 0.59}], "agreement": {"margin": 0.03, "rev-vdW-DF2 against r²SCAN+rVV10": {"on_each_member's_sign": {"agree": 3, "disagree": 0}, "on_each_pair's_order": {"agree": 3, "disagree": 0}, "mean_difference": -0.0267, "mean_absolute_difference_as_percent_of_the_mean_size": 17.9, "mean_absolute_difference_in_changes_between_members_as_percent_of_their_mean_size": 34.5}, "RPBE against r²SCAN+rVV10": {"on_each_member's_sign": {"agree": 2, "disagree": 0, "too_close_to_tell": 1}, "on_each_pair's_order": {"agree": 2, "disagree": 1}, "mean_difference": -0.03, "mean_absolute_difference_as_percent_of_the_mean_size": 50.9, "mean_absolute_difference_in_changes_between_members_as_percent_of_their_mean_size": 80.0}}}, {"quantity": "the desorption energy of the lowest adsorbed product found, in eV", "methods_and_checks": ["Plane-wave PAW DFT on slabs in the DFT code, with no zero-point terms. A learned potential proposed the structures, r²SCAN+rVV10 converged them, and any other method is a single point on those. This sort of step hasn't been checked against measurements. In a related check of 14 measured bonds of H, O, Cl and I atoms to metals, r²SCAN+rVV10 overbound by a mean 12% (28% in the four with a halogen), where RPBE erred by 5%. The methods' agreement is therefore also counted without them."], "members": [{"member": "1", "note": "Its own record lists a doubt.", "r²SCAN+rVV10": 4.29, "rev-vdW-DF2": 4.34, "RPBE": 3.32}, {"member": "2", "note": "Its own record lists a doubt.", "r²SCAN+rVV10": 3.69, "rev-vdW-DF2": 3.85, "RPBE": 2.55}, {"member": "3", "note": "Its own record lists a doubt.", "r²SCAN+rVV10": 3.99, "rev-vdW-DF2": 3.96, "RPBE": 2.44}], "agreement": {"margin": 0.03, "rev-vdW-DF2 against r²SCAN+rVV10": {"on_each_member's_sign": {"agree": 3, "disagree": 0}, "on_each_pair's_order": {"agree": 3, "disagree": 0}, "mean_difference": 0.06, "mean_absolute_difference_as_percent_of_the_mean_size": 2.0, "mean_absolute_difference_in_changes_between_members_as_percent_of_their_mean_size": 31.7}, "RPBE against r²SCAN+rVV10": {"on_each_member's_sign": {"agree": 3, "disagree": 0}, "on_each_pair's_order": {"agree": 2, "disagree": 1}, "mean_difference": -1.22, "mean_absolute_difference_as_percent_of_the_mean_size": 30.6, "mean_absolute_difference_in_changes_between_members_as_percent_of_their_mean_size": 96.7}}}, {"quantity": "the reaction energy, to the product in the gas, in eV", "methods_and_checks": ["Plane-wave PAW DFT on slabs in the DFT code, with no zero-point terms. A learned potential proposed the structures, r²SCAN+rVV10 converged them, and any other method is a single point on those. This sort of step hasn't been checked against measurements. In a related check of 14 measured bonds of H, O, Cl and I atoms to metals, r²SCAN+rVV10 overbound by a mean 12% (28% in the four with a halogen), where RPBE erred by 5%. The methods' agreement is therefore also counted without them."], "members": [{"member": "1", "note": "Its own record lists a doubt. It counts from a form of the surface 0.11 eV below the prepared one.", "r²SCAN+rVV10": 4.4, "rev-vdW-DF2": 4.46, "RPBE": 3.3}, {"member": "2", "note": "Its own record lists a doubt. It counts from a form of the surface 0.14 eV below the prepared one.", "r²SCAN+rVV10": 4.35, "rev-vdW-DF2": 4.37, "RPBE": 3.01}, {"member": "3", "note": "Its own record lists a doubt.", "r²SCAN+rVV10": 4.34, "rev-vdW-DF2": 4.36, "RPBE": 3.03}], "agreement": {"margin": 0.03, "rev-vdW-DF2 against r²SCAN+rVV10": {"on_each_member's_sign": {"agree": 3, "disagree": 0}, "on_each_pair's_order": {"agree": 2, "disagree": 0, "too_close_to_tell": 1}, "mean_difference": 0.0333, "mean_absolute_difference_as_percent_of_the_mean_size": 0.8, "mean_absolute_difference_in_changes_between_members_as_percent_of_their_mean_size": 66.7}, "RPBE against r²SCAN+rVV10": {"on_each_member's_sign": {"agree": 3, "disagree": 0}, "on_each_pair's_order": {"agree": 2, "disagree": 0, "too_close_to_tell": 1}, "mean_difference": -1.25, "mean_absolute_difference_as_percent_of_the_mean_size": 28.6, "mean_absolute_difference_in_changes_between_members_as_percent_of_their_mean_size": 400.0}}}]}